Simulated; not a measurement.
{"formula": "LiEuPS4", "space_group": "I4_1/acd", "property": "phonon spectrum", "method": {"name": "harmonic phonons by finite displacements in r²SCAN", "program": "The DFT code for the forces and phonopy 4.13 for the interpolation, with our own scripts for the force constants and sums", "known_error": "In our tests of r²SCAN on magnetic insulators, mostly with a U, the highest optical frequency at Γ, without any longitudinal shift, was typically 1% from the measured one and at worst 35% (17 crystals), and the entropy, which lacks the spins' part, up to 22% too low (4)."}, "notes": ["The LO–TO splitting is from Born charges and ε∞ found by perturbation theory with PBEsol+U, on the crystal as relaxed in PBEsol+U, with a U of 8.8 eV on Eu, so the longitudinal modes and the highest frequency are less sure than the rest.", "The sums over the modes are given whether or not the crystal survives to each temperature, and leave out anharmonicity, thermal expansion and the spins' part.", "An instability between the calculated wavevectors could be missed, as could a weak one to a uniform strain.", "The Debye temperature is that of a Debye spectrum with the same mean frequency, and can lie far from the usual one, which rests on the sound waves.", "The dispersion's lines are in the reciprocal axes of the conventional cell, and run from Γ up to the wave that doubles the primitive cell. A point with * is interpolated, which is least sure for the lowest branches, and can make a real mode imaginary. At ζ = 0 the longitudinal modes have their shift for that direction. Only the lowest and the highest modes are listed, and … stands for the rest.", "The remaining notes are on the crystal's structure and ground state.", "r²SCAN can make the volume of a compound of divalent Eu 5% too small.", "r²SCAN puts europium's filled 4f states too high, so the real gap may be much wider than r²SCAN's.", "r²SCAN can choose the wrong magnetic order, or give one to a crystal that really has none."], "caution": "The crystal's structure or ground state is in some doubt; see the notes after the results.", "structure": {"origin_choice": 2, "cell": {"a": 11.451, "c": 19.928}, "sites": [["Li", "16e", 0.2168, 0, 0.25], ["Eu", "8a", 0, 0.25, 0.375], ["Eu", "8b", 0, 0.25, 0.125], ["P", "16e", 0.4658, 0, 0.25], ["S", "32g", 0.0669, 0.0027, 0.3347], ["S", "32g", 0.101, 0.1162, 0.5025]], "relaxed_in": "r²SCAN", "starting_structure": "a measured one from the Crystallography Open Database"}, "values": {"has_imaginary_modes": false, "highest_frequency_cm-1": 583, "optical_frequencies_at_gamma_cm-1": [42, 42, 45, 51, 52, 52, 53, 53, 55, 55, 56, 56, 64, 65, 66, 66, 70, 70, 72, 72, 74, 74, 75, 81, 82, 88, 89, 91, 91, 91, 95, 95, 96, 100, 100, 104, 104, 106, 106, 108, 108, 109, 111, 111, 113, 114, 115, 118, 119, 123, 123, 125, 126, 130, 131, 131, 131, 133, 133, 134, 137, 137, 138, 138, 139, 142, 142, 146, 147, 189, 189, 196, 196, 211, 213, 213, 215, 215, 218, 222, 222, 224, 224, 231, 233, 249, 249, 251, 252, 253, 257, 257, 257, 260, 260, 260, 263, 267, 268, 271, 271, 277, 278, 278, 281, 285, 285, 285, 287, 313, 313, 314, 317, 317, 318, 318, 322, 322, 322, 323, 325, 325, 325, 325, 330, 407, 409, 410, 410, 410, 410, 410, 412, 435, 435, 436, 436, 459, 459, 468, 468, 547, 547, 548, 548, 553, 554, 557, 559, 559, 560, 560, 561, 562, 562, 562, 564, 570, 570, 571, 576, 577, 577, 582, 583], "dispersion_cm-1": {"(ζ, 0, 0)": {"ζ = 0": [0, 0, 0, 42, 42, 45, 51, 52, 52, 53, 53, 55, 55, 56, 56, 64, 65, 66, 66, 70, 70, 72, 72, "…", 576, 576, 577, 577, 582, 583], "ζ = 1/2*": [26, 27, 39, 44, 44, 46, 49, 50, 52, 53, 53, 54, 56, 56, 59, 59, "…", 574, 575, 578, 579, 581], "ζ = 1*": [29, 29, 37, 37, 41, 41, 48, 48, 51, 51, 54, 54, 56, 56, 59, 59, 63, 63, 71, 71, 75, 75, 76, 76, 80, 80, 82, 82, 82, 82, "…", 568, 568, 570, 570, 570, 570, 575, 575, 583, 583]}, "(ζ, ζ, 0)": {"ζ = 0": [0, 0, 0, 42, 42, 45, 51, 52, 52, 53, 53, 55, 55, 56, 56, 64, 65, 66, 66, 70, 70, 72, 72, "…", 576, 576, 577, 577, 582, 583], "ζ = 1/4*": [19, 24, 39, 46, 47, 47, 47, 50, 51, 52, 53, 54, 54, 55, 56, "…", 575, 576, 577, 580, 580], "ζ = 1/2*": [38, 38, 41, 41, 48, 48, 50, 50, 52, 52, 53, 53, 55, 55, 62, 62, 67, 67, 70, 70, 73, 73, 75, 75, 84, 84, 88, 88, 90, 90, "…", 566, 566, 570, 570, 574, 574, 576, 576, 578, 578]}, "(0, 0, ζ)": {"ζ = 0": [0, 0, 0, 42, 42, 45, 51, 52, 52, 53, 53, 55, 55, 56, 56, 64, 65, 66, 66, 70, 70, 72, 72, 74, 74, "…", 576, 577, 577, 582, 583, 583], "ζ = 1/2*": [16, 16, 32, 41, 41, 46, 46, 46, 51, 51, 52, 55, 55, 56, 56, 63, 64, 70, 70, 71, 71, 72, 72, "…", 575, 575, 576, 579, 583, 583], "ζ = 1*": [29, 29, 37, 37, 41, 41, 48, 48, 51, 51, 54, 54, 56, 56, 59, 59, 63, 63, 71, 71, 75, 75, 76, 76, 80, 80, 82, 82, 82, 82, "…", 568, 568, 570, 570, 570, 570, 575, 575, 583, 583]}}, "density_of_states": {"bin_width_cm-1": 40, "percent_of_modes": [2, 14, 16, 11, 1, 8, 11, 8, 5, 0, 6, 4, 0, 5, 9]}, "mean_frequency_cm-1": 251, "mean_frequency_by_element_cm-1": {"Li": 332, "Eu": 74, "P": 413, "S": 235}, "debye_temperature_of_the_mean_frequency_K": 482, "widest_gap_cm-1": 77, "branch_groups": [{"branches": 72, "range_cm-1": [0, 147], "kinetic_energy_percent": {"S": 55, "Eu": 33}}, {"branches": 16, "range_cm-1": [189, 233], "kinetic_energy_percent": {"S": 97}}, {"branches": 16, "range_cm-1": [249, 271], "kinetic_energy_percent": {"S": 69, "P": 16, "Li": 15}}, {"branches": 8, "range_cm-1": [277, 287], "kinetic_energy_percent": {"S": 88, "P": 11}}, {"branches": 16, "range_cm-1": [313, 330], "kinetic_energy_percent": {"Li": 65, "S": 35}}, {"branches": 8, "range_cm-1": [407, 412], "kinetic_energy_percent": {"S": 99}}, {"branches": 8, "range_cm-1": [435, 469], "kinetic_energy_percent": {"Li": 88}}, {"branches": 24, "range_cm-1": [546, 583], "kinetic_energy_percent": {"P": 61, "S": 35}}], "zero_point_energy_meV_per_atom": 46.7, "vibrational_free_energy_meV_per_atom": {"50 K": 46, "100 K": 42, "200 K": 26, "298 K": 1, "600 K": -117, "1000 K": -330}, "vibrational_entropy_J_per_K_mol_atoms": {"50 K": 3.8, "100 K": 10.1, "200 K": 20.8, "298 K": 28.8, "600 K": 44.8, "1000 K": 57.2}, "isochoric_heat_capacity_J_per_K_mol_atoms": {"50 K": 6.4, "100 K": 12.2, "200 K": 18.6, "298 K": 21.4, "600 K": 23.9, "1000 K": 24.6}, "isochoric_specific_heat_at_298_K_J_per_g_K": 0.471, "mean_on_site_force_constant_N_per_m": {"Li": 51, "Eu": 60, "P": 384, "S": 142}, "rms_displacement_along_one_axis_at_298_K_Å": {"Li": 0.175, "Eu": 0.122, "P": 0.105, "S": 0.126}, "rms_displacement_along_one_axis_at_0_K_Å": {"Li": 0.098, "Eu": 0.042, "P": 0.048, "S": 0.058}, "rms_displacement_by_axis_at_298_K_Å": {"Li": {"c": 0.209, "perpendicular to c": 0.154}, "Eu": {"c": 0.119, "perpendicular to c": 0.124}, "P": {"c": 0.108, "perpendicular to c": 0.104}, "S": {"c": 0.13, "perpendicular to c": 0.124}}}, "ground_state": {"method": "r²SCAN", "program": "dft", "energy_above_hull_meV_per_atom": 0, "magnetic_order": "ferromagnetic", "kind_of_order_is_decided_in_this_method": false}, "notes_on_the_results": {"notes": ["The force constants are from frozen waves at Γ alone, on a superlattice that is at least 11 Å across.", "The optical frequencies at Γ are without the shift of the longitudinal modes, which takes none above the highest.", "No wave that doubles the cell was calculated.", "The forces are those of its calculated ferromagnetic order at 0 K.", "The remaining notes are on the crystal's structure and ground state.", "The magnetic order is undecided, since the lowest states are too close to rank with confidence."]}, "run_times": {"this_property": ["r²SCAN single point, 25 runs (56 atoms, 4×4×4 k-mesh, spin-polarised): 83 s to 9.3 min each on 16 vCPUs, summing to 2.5 h.", "PBEsol+U single point (56 atoms, 2×2×2 k-mesh, spin-polarised): 27 s on 4 vCPUs (Intel Xeon).", "PBEsol+U single point (56 atoms, 32 k-points, spin-polarised): 44 s on 16 vCPUs (Intel Xeon).", "PBEsol+U relaxation (56 atoms, 2×2×2 k-mesh, spin-polarised, 5 steps): 27 s on 16 vCPUs (AMD EPYC).", "PBEsol+U single point with band energies, 3 runs (56 atoms, 32 k-points, spin-polarised): from 45 s (bands at 14 k-points) to 69 s (bands at 31 k-points) on 16 vCPUs (AMD EPYC), summing to 2.8 min.", "PBEsol+U DFPT permittivity and Born charges with their ground state (56 atoms, 16 k-points, further k-points of its own for the field's response, spin-polarised): 2.1 min on 16 vCPUs (AMD EPYC).", "phonopy, phonon spectrum and thermal properties from given force constants (56 atoms): 24 s on 4 vCPUs (Intel Xeon).", "phonopy, phonon density of states from given force constants (56 atoms): 5 s on 4 vCPUs (Intel Xeon).", "phonopy, phonon dispersion from given force constants (56 atoms): 5 s on 4 vCPUs (Intel Xeon).", "Together these used 42 vCPU-hours."]}}